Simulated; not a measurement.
{"formula": "AgIrF7", "space_group": "Pnma", "property": "electric field gradients and quadrupole couplings", "method": {"name": "r²SCAN", "program": "dft", "known_error": "These runs use the DFT code's usual PAW data, as the ground state did."}, "notes": ["The gradients are for atoms at rest. Vzz is the tensor's principal value of largest size. A coupling is the size of eQVzz/h, for the isotope's tabulated quadrupole moment Q (Stone, IAEA, INDC(NDS)-0833, 2021). A site's number counts its element's sites in the structure's order.", "Spin–orbit coupling is left out, which can move the gradients at and beside Ir. In our tests it moved some heavy elements' by next to nothing, and Bi's in Bi₂Se₃ by over half.", "The gradients are those of the magnetic state, whose order, uneven filling of the orbitals or slight distortion can give a site a gradient or an asymmetry that the structure's symmetry forbids. Where it makes a site's atoms differ, the largest is given. An NQR line leaves out the hyperfine field of that order, which would split it.", "The gradient at Ir depends on how its open d shell is filled, which spin–orbit coupling, left out here, can change. In our tests on four salts of Fe with nearly degenerate d orbitals, the splittings were mostly 1.6 to 3 times too large.", "The remaining notes are on the crystal's structure and ground state.", "The magnetic orders were compared without spin–orbit coupling, which is strong on Ir, and can change which is lowest.", "r²SCAN can choose the wrong magnetic order, or give one to a crystal that really has none."], "caution": "The crystal's structure or ground state is in some doubt; see the notes after the results.", "values": {"sites": {"Ag": {"Vzz_1e21_V_per_m2": 11.4, "asymmetry": 0.15}, "Ir": {"Vzz_1e21_V_per_m2": 27.2, "asymmetry": 0.02, "Vzz_axis": "towards a neighbouring F", "isotope": "191Ir", "quadrupole_coupling_size_MHz": 537, "highest_NQR_line_MHz": 269}, "F1": {"Vzz_1e21_V_per_m2": 15.1, "asymmetry": 0.04}, "F2": {"Vzz_1e21_V_per_m2": 15.0, "asymmetry": 0.04}, "F3": {"Vzz_1e21_V_per_m2": 21.8, "asymmetry": 0.11}, "F4": {"Vzz_1e21_V_per_m2": 19.0, "asymmetry": 0.26}, "F5": {"Vzz_1e21_V_per_m2": 16.8, "asymmetry": 0.07}}}, "structure": {"cell": {"a": 7.891, "b": 7.078, "c": 10.388}, "sites": [["Ag", "4c", 0.1497, 0.25, 0.245], ["Ir", "4c", 0.3057, 0.25, 0.5587], ["F", "4c", 0.0209, 0.25, 0.0154], ["F", "4c", 0.0945, 0.25, 0.6317], ["F", "4c", 0.4012, 0.25, 0.2039], ["F", "8d", 0.119, 0.5657, 0.1793], ["F", "8d", 0.2352, 0.0674, 0.4365]], "relaxed_in": "r²SCAN", "starting_structure": "a calculated one from the Open Quantum Materials Database"}, "ground_state": {"method": "r²SCAN", "program": "dft", "energy_above_hull_meV_per_atom": 7, "magnetic_order": "antiferromagnetic"}, "notes_on_the_results": {"notes": ["Among the atoms of Ir, Vzz lies along 2 different directions.", "By Löwdin's projections in the DFT code, Ir's d orbitals hold 6.35 electrons, and dxy + dx²−y² − (dxz + dyz)/2 − dz² is +0.48, with z along the axis of Vzz. These counts move charge from anions to cations, so they compare only between sites with like neighbours, and to about 0.03 electron. A positive imbalance makes Vzz more positive, but uneven p orbitals, which aren't counted, often outweigh it.", "The gradient at Ir is less sure than the known error says.", "The remaining notes are on the crystal's structure and ground state.", "The crystal's relaxation moved far from the starting structure.", "The ground state's band edges weren't searched for again with spin–orbit coupling, so its gap with that may be too wide.", "Without a U, the gap in r²SCAN of a compound with moments on an open d shell can be several times too narrow."]}, "run_times": {"this_property": ["r²SCAN single point with electric field gradients (36 atoms, 72 k-points, spin-polarised): 80 s on 16 vCPUs (Intel Xeon).", "r²SCAN single point (36 atoms, 72 k-points, spin-polarised): 3.0 min on 16 vCPUs (Intel Xeon).", "Together these used 69 vCPU-minutes."]}}